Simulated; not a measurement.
{"formula": "ZrPtGa5", "space_group": "P4/mmm", "property": "relaxed structure and formation energy", "method": {"name": "r²SCAN", "program": "dft", "known_error": "On alloys and other crystals with few anions or none in our tests, it missed measured formation enthalpies by 0.05 eV per atom and volumes by 1.5% on average. Its competing phases and elements may have used any of our builds. Put on one zero, their energies agreed within 0.13 meV per atom in nine of ten, but about one magnetic run in fifty ended in another state."}, "notes": ["A learned potential took the relaxation's first steps, and DFT finished it. No distortion of lower symmetry was looked for, except any that an order of spins or orbitals brings, so the crystal may be unstable against one.", "The values with spin–orbit coupling rest on a further run, with no atom moved. All the others leave it out.", "The hull is built from a list of measured and predicted phases of these elements, in the same method. Most of those were relaxed by a learned potential and then loosely by DFT, which in a few left the potential's cell as it was.", "In our tests the cohesive energies of 22 transition metals missed by 0.4 eV per atom on average, and a compound carries its elements' errors in proportion.", "The states at the Fermi level are averaged over about 0.1 eV.", "A label such as Ga1 counts that element's sites, in the structure's order.", "The formation energy is relative to ω-Zr (lower in r²SCAN than its usual form), fcc Pt and α-Ga.", "Our list of phases has no other structure of this formula, so none was compared."], "structure": {"cell": {"a": 4.279, "c": 6.628}, "sites": [["Zr", "1a", 0, 0, 0], ["Pt", "1b", 0, 0, 0.5], ["Ga", "1c", 0.5, 0.5, 0], ["Ga", "4i", 0, 0.5, 0.288]], "relaxed_in": "r²SCAN", "before_relaxation": {"source": "a calculated one from the Alexandria database", "space_group": "P4/mmm", "cell": {"a": 4.322, "c": 6.697}, "sites": [["Zr", "1a", 0, 0, 0], ["Pt", "1b", 0, 0, 0.5], ["Ga", "1c", 0.5, 0.5, 0], ["Ga", "4i", 0, 0.5, 0.2886]]}}, "values": {"formation_energy_eV_per_atom": -0.501, "energy_above_hull_meV_per_atom": 66, "cohesive_energy_eV_per_atom": 4.15, "band_gap_eV": 0.0, "states_at_fermi_level_per_eV_per_atom": 0.37, "unenhanced_sommerfeld_coefficient_mJ_per_K2_per_mol_of_atoms": 0.87, "density_g_per_cm3": 8.69, "volume_Å3_per_atom": 17.33, "magnetic_order": "none", "formation_energy_with_spin_orbit_eV_per_atom": -0.496, "band_gap_with_spin_orbit_eV": 0.0, "states_at_fermi_level_with_spin_orbit_per_eV_per_atom": 0.37, "dimensions_of_bonding": 3, "is_polar": false, "nearest_neighbours_Å": {"Pt–Ga": 2.56, "Ga–Ga": 2.81, "Zr–Ga": 2.87}, "neighbours": {"Zr": "12 Ga (8 at 2.87 and 4 at 3.03 Å) and 2 Pt at 3.31 Å", "Pt": "8 Ga at 2.56 Å and 2 Zr at 3.31 Å", "Ga1": "8 Ga at 2.87 Å and 4 Zr at 3.03 Å [cuboctahedron]", "Ga2": "2 Pt at 2.56 Å, 7 Ga (1 at 2.81, 2 at 2.87 and 4 at 3.03 Å) and 2 Zr at 2.87 Å"}, "lowest_mixture_of_other_formulas": [{"formula": "ZrGa3", "space_group": "I4/mmm", "share_of_atoms": 0.571, "formation_energy_eV_per_atom": -0.521, "structure_is_from": "the Materials Project"}, {"formula": "PtGa2", "space_group": "Fm-3m", "share_of_atoms": 0.429, "formation_energy_eV_per_atom": -0.63, "structure_is_from": "the Materials Project"}], "energy_above_that_mixture_meV_per_atom": 66}, "notes_on_the_results": {"notes": ["No lower state came from starting with parallel or opposed spins."]}, "run_times": {"relaxation_and_ground_state": ["The learned potential PET-MAD, first guess at the structure, which DFT may not use (7 atoms): 16 s on 4 vCPUs (Intel Xeon).", "r²SCAN single point, 9 runs: from 5 s (7 atoms, 256 k-points, light settings) to 16 s (14 atoms, 128 k-points, spin-polarised, light settings) on 4 vCPUs, summing to 88 s.", "r²SCAN relaxation (7 atoms, 294 k-points, 5 steps): 10 s on 4 vCPUs (AMD EPYC).", "r²SCAN single point with band energies (7 atoms, 384 k-points, bands at 186 k-points): 15 s on 4 vCPUs (AMD EPYC).", "r²SCAN single point with density of states (7 atoms, 245 k-points, 1,960-point k-mesh for the density of states): 15 s on 4 vCPUs (AMD EPYC).", "r²SCAN+SOC single point with density of states (7 atoms, 245 k-points, 1,960-point k-mesh for the density of states): 21 s on 16 vCPUs (Intel Xeon).", "Together these used 15 vCPU-minutes."]}}